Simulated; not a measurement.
{"formula": "FeSO4", "space_group": "Pnma", "property": "a calculation that gave no result", "of": {"calculation": "magnetocrystalline anisotropy", "settings": {"functional": "r2SCAN", "self-consistent": false}}, "method": {"name": "magnetocrystalline anisotropy, for the crystal as relaxed in r²SCAN+U (U = 2.5 eV on Fe)", "program": "dft"}, "notes": ["The remaining notes are on the crystal's structure and ground state.", "In our tests on oxides, the gap in r²SCAN with a U missed measured ones by 0.5 eV on average, and was about as often too wide as too narrow.", "r²SCAN+U can choose the wrong magnetic order, or give one to a crystal that really has none."], "structure": {"cell": {"a": 8.752, "b": 6.8, "c": 4.808}, "sites": [["Fe", "4a", 0, 0, 0], ["S", "4c", 0.1777, 0.25, 0.4769], ["O", "4c", 0.1217, 0.25, 0.7682], ["O", "4c", 0.3488, 0.25, 0.4685], ["O", "8d", 0.1255, 0.0701, 0.3377]], "relaxed_in": "r²SCAN+U (U = 2.5 eV on Fe)", "starting_structure": "a measured one from the Crystallography Open Database"}, "ground_state": {"method": "r²SCAN+U", "program": "dft", "energy_above_hull_meV_per_atom": 0, "magnetic_order": "antiferromagnetic"}, "notes_on_the_results": {"notes": ["The anisotropy is not settled, since the spins' response to spin–orbit coupling comes out unstable. An unstable response may be the method's fault, or the calculated collinear order may be no minimum."]}, "run_times": {"this_calculation": ["r²SCAN single point with force-theorem magnetic anisotropy, stopped by an error, 3 runs (24 atoms, 32 k-points, spin-polarised): 34 to 59 s each on 16 vCPUs (AMD EPYC), summing to 2.2 min."]}}